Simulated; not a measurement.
{"formula": "ZnSnP2", "space_group": "I-42d", "property": "relaxed structure and ground state", "method": {"name": "PBE+D3", "program": "dft", "in_general": "The crystal is relaxed with density functional theory in a plane-wave PAW code, using PBE+D3, with spin. That is PBE, a GGA functional, with the D3(BJ) correction for dispersion forces. DFT starts from a learned potential's guess (PET-MAD or PET-OMat) where that lies near the starting structure, and from the starting structure too where the guess goes far. A few collinear magnetic orders are tried wherever a moment survives, and the relaxation keeps the starting symmetry unless such an order lowers it. All this is at 0 K, for perfectly ordered crystals, without zero-point energy, spin–orbit coupling or a Hubbard U."}, "structure": {"cell": {"a": 5.63, "c": 11.293}, "sites": [["Zn", "4a", 0, 0, 0], ["Sn", "4b", 0, 0, 0.5], ["P", "8d", 0.2262, 0.25, 0.125]], "relaxed_in": "PBE+D3", "starting_structure": "a calculated one from the Materials Project", "before_relaxation": {"space_group": "I-42d", "cell": {"a": 5.648, "c": 11.324}, "sites": [["Zn", "4a", 0, 0, 0], ["Sn", "4b", 0, 0, 0.5], ["P", "8d", 0.2286, 0.25, 0.125]]}}, "values": {"volume_Å3_per_atom": 22.37, "density_g_per_cm3": 4.57, "formation_energy_eV_per_atom": -0.175, "band_gap_eV": 0.86, "least_direct_gap_eV": 0.86, "magnetic_order": "none"}, "notes_on_the_results": {"notes": ["Relaxed ZnSnP₂: space group I-42d, 8 atoms in the primitive cell, 22.37 Å³ per atom, 4.57 g/cm³", "Neighbours: Zn has 4 P at 2.37 Å [ZnP₄ tetrahedron]. Sn has 4 P at 2.52 Å [SnP₄ tetrahedron]. P has 2 Zn at 2.37 Å and 2 Sn at 2.52 Å. The shortest Zn–Sn distance is 3.98 Å, Zn–Zn 3.99 Å and Sn–Sn 3.99 Å.", "Formation energy: −0.175 eV per atom, from hcp Zn (space group P6_3/mmc), white Sn (space group I4_1/amd; PBE+D3 puts this form 49 meV per atom lower than grey Sn) and black P (space group Cmce; measured enthalpies start from red P or else from white P, which lies higher).", "Magnetism: no moments survive from a start with parallel spins.", "Band gap (PBE+D3): 0.86 eV, direct, at Γ."]}, "run_times": {"this_calculation": ["PBE+D3 single point, 3 runs (8 atoms): from 4 s (200 k-points) to 9 s (256 k-points) on 4 vCPUs, summing to 21 s.", "PBE+D3 relaxation (8 atoms, 5×5×5 k-mesh, 4 steps): 21 s on 4 vCPUs (Intel Xeon).", "PBE+D3 single point with band energies, 2 runs (8 atoms, 147 k-points): 4 s (bands at 3 k-points) and 11 s (bands at 70 k-points) on 4 vCPUs (AMD EPYC).", "s-dftd3, D3 dispersion energies at several volumes (8 atoms): 2 s on 4 vCPUs (AMD EPYC).", "Together these used 3.9 vCPU-minutes."]}}